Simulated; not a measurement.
{"formula": "RbCaTiCl6", "space_group": "C2/c", "property": "effective masses", "method": {"name": "r²SCAN+U+rVV10 without spin–orbit coupling or phonons, as the bare bands' conductivity masses, averaged over each edge's carriers at 300 K", "program": "The DFT code and BoltzTraP2 26.3.1"}, "notes": ["A carrier's mass is the harmonic mean over directions.", "The distance to the next band is the least at one k-point, among the states within 0.1 eV of the edge.", "A density-of-states mass is that of one band with both spins which would hold as many carriers.", "The moments are held in their order, which a real crystal may have lost at 300 K. Another order, even of nearly the same energy, can halve or double a heavy mass.", "Values are capped at 50 mₑ. A heavier mass is only rough, and the interpolation's noise can make it far too light.", "These masses can depend strongly on the U, and with the same U two codes differed by a quarter in one of our tests. Real carriers in such a crystal may hop as small polarons, which are left out.", "Coordinates of k are in the reciprocal axes of the conventional cell.", "The remaining notes are on the crystal's structure and ground state.", "In our tests on five chlorides and bromides, the gap in r²SCAN with a U was up to 1.5 eV too narrow.", "r²SCAN+U+rVV10 can choose the wrong magnetic order, or give one to a crystal that really has none.", "A U can give moments to a compound with one d electron that really has none, as it does the metal SrVO₃, and VO₂, whose ions really pair.", "With a U, an order of the d orbitals can distort a crystal far more than it really does."], "caution": "Some of these results are doubtful; see the notes after them.", "structure": {"cell": {"a": 6.797, "b": 11.648, "c": 13.905, "beta": 90.41}, "sites": [["Rb", "4a", 0, 0, 0], ["Ca", "4e", 0, 0.3322, 0.25], ["Ti", "4e", 0, 0.6679, 0.25], ["Cl", "8f", 0.1314, 0.4848, 0.8532], ["Cl", "8f", 0.1636, 0.1938, 0.854], ["Cl", "8f", 0.2074, 0.176, 0.3532]], "relaxed_in": "r²SCAN+U+rVV10 (U = 1.4 eV on Ti)", "starting_structure": "a calculated one from the Alexandria database"}, "values": {"electron_mass_mₑ": 30, "electron_masses_by_direction_mₑ": {"at 2° from the normal to the bc plane": 16, "along b": 42, "at 2° from c": "over 50"}, "electron_density_of_states_mass_mₑ": 9.3, "effective_density_of_conduction_states_at_300_K_per_cm3": 7.2e+20, "conduction_bottom_at": "zone-boundary point k = (0, 1, 0)", "distance_to_the_next_conduction_band_of_its_spin_eV": 0.0, "distance_to_the_conduction_bottom_of_the_other_spin_eV": 0.64, "hole_mass_mₑ": 20, "hole_masses_by_direction_mₑ": {"at 4° from a": 8.6, "along b": 48, "at 4° from the normal to the ab plane": "over 50"}, "hole_density_of_states_mass_mₑ": 7.0, "effective_density_of_valence_states_at_300_K_per_cm3": 4.7e+20, "valence_top_at": "zone-boundary point k = (0, 1, 0)", "distance_to_the_next_valence_band_of_its_spin_eV": 0.0, "distance_to_the_valence_top_of_the_other_spin_eV": 1.87}, "ground_state": {"method": "r²SCAN+U+rVV10", "program": "dft", "energy_above_hull_meV_per_atom": 32, "magnetic_order": "ferromagnetic", "kind_of_order_is_decided_in_this_method": false}, "notes_on_the_results": {"notes": ["Electrons, whose edge lies at the zone-boundary point k = (0, 1, 0): 16.1 mₑ at 2° from the normal to the bc plane, 41.7 along b and 81 at 2° from c, with a harmonic mean of 30.5. Their density-of-states mass, that of one band with both spins which would hold as many carriers as all their valleys do, is 9.34 mₑ. At the edge's own wavevector, the next band of its spin lies 0.02 eV higher. Among the states within 0.1 eV of the edge, that vertical distance falls to zero. The other spin's edge lies about 0.64 eV higher.", "Holes, whose edge lies at the zone-boundary point k = (0, 1, 0): 8.61 mₑ at 4° from a, 48.4 along b and 63 at 4° from the normal to the ab plane, with a harmonic mean of 19.6. Their density-of-states mass, that of one band with both spins which would hold as many carriers as all their valleys do, is 7.03 mₑ. At the edge's own wavevector, the next band of its spin lies 0.04 eV lower. Among the states within 0.1 eV of the edge, that vertical distance falls to zero. The other spin's edge lies about 1.87 eV lower.", "A check of the slopes at some points suggests that the interpolation makes the electrons about 8% too heavy.", "The remaining notes are on the crystal's structure and ground state.", "The crystal's relaxation began in space group P-31c with 18 atoms in the primitive cell, and didn't keep that symmetry.", "The magnetic order is undecided, since the lowest states are too close to rank with confidence."], "on_the_method": {"known_error": "We have no test on magnets or on bands as narrow as its electrons' and holes', whose masses depend strongly on the functional and the U, and whose real carriers often hop as small polarons."}}, "run_times": {"this_property": ["r²SCAN+U+rVV10 single point with band energies, 4 runs (18 atoms, 75 k-points, spin-polarised): from 31 s (bands at 34 k-points) to 2.7 min (bands at 320 k-points) on 16 vCPUs, summing to 4.9 min.", "BoltzTraP2, band interpolation and Boltzmann transport (18 atoms, 6 bands, 46 irreducible k-points): 2 s on 4 vCPUs (AMD EPYC).", "Together these used 78 vCPU-minutes."]}}